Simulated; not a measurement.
{"formula": "YVO4", "space_group": "I4_1/amd", "property": "the optical frequencies, with the atoms that move in each", "method": {"name": "lattice dynamics at Γ, starting from the crystal as relaxed in revPBE+D3", "program": "our DFT code", "run_in": "revPBE+D3", "as_run": ["Our DFT code calculated the vibrations at Γ by perturbation theory in revPBE+D3, for the relaxed crystal."], "in_general": "The harmonic frequencies at the zone centre of the primitive cell are calculated in the ground state's own method and magnetic order, for a metal or an insulator. They leave out the longitudinal shift, anharmonicity and the rest of the zone, so they can't show that a crystal is stable. Against 15 or more crystals' measurements, r²SCAN's and HSE06's highest frequency was typically 2 or 3% off, more if soft. Our DFT code gives the force constants, or VASP the forces on displaced atoms, from which our own scripts take them. The scripts impose the crystal's symmetry and the acoustic sum rule, and find the modes."}, "notes": ["Our DFT code calculated the vibrations at Γ by perturbation theory in revPBE+D3, for the relaxed crystal."], "structure": {"origin_choice": 2, "cell": {"a": 7.137, "c": 6.304}, "sites": [["Y", "4a", 0, 0.75, 0.125], ["V", "4b", 0, 0.25, 0.375], ["O", "16h", 0, 0.0647, 0.2016]], "relaxed_in": "revPBE+D3", "starting_structure": "a measured one from the Crystallography Open Database"}, "values": {"lowest_optical_vibration_at_Γ_in_cm⁻¹": 76, "highest_vibration_at_Γ_without_the_longitudinal_shift_in_cm⁻¹": 892}, "notes_on_the_results": {"notes": ["Optical vibrations at Γ in cm⁻¹, each with the element that has the largest share of its kinetic energy: 76 (100% O), 133 (×2, 50% Y), 151 (88% Y), 152 (×2, 78% O), 170 (100% O), 190 (×2, 42% O), 217 (52% Y), 248 (×2, 81% O), 253 (100% O), 253 (×2, 43% O), 258 (50% O), 301 (×2, 78% O), 340 (100% O), 365 (100% O), 378 (×2, 88% O), 438 (64% O), 442 (100% O), 475 (79% O), 774 (×2, 68% O), 802 (62% O), 810 (68% O), 828 (×2, 70% O), 876 (100% O), 892 (100% O). In a polar crystal these are the transverse frequencies.", "Each element's frequency in cm⁻¹, if one of its atoms moved in every primitive cell, all in step, with the other atoms held, as a root mean square over sites and directions: Y 178, V 502 and O 487. The root mean square of all the frequencies at Γ, with the three acoustic ones as zero, is 453 cm⁻¹."]}, "run_times": {"this_calculation": ["Our DFT code, revPBE+D3 DFPT Γ-point phonons with their ground state (12 atoms, 5×5×5 k-mesh): 20 s on 16 vCPUs (AMD EPYC)."]}}